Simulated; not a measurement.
{"formula": "ZrFe6Ge6", "space_group": "P6/mmm", "property": "magnetocrystalline anisotropy and orbital moments", "method": {"name": "r²SCAN with spin–orbit coupling, in the projected form, by second variation, summed by tetrahedra, without the spins' canting", "program": "dft", "known_error": "On 20 ferromagnetic metals in our tests, given their measured structures and orders, it had the measured easy direction for 16 and the anisotropy constant within a factor of two for 10, but another order can reverse its sign. r²SCAN has no unique form for spins that can tilt. On 60 random magnets with small cells, in the DFT code but with smearing, older PAW data and coarser k-meshes, the spin–orbit part in its multicollinear form, which we trust less, differed from the projected form's by a median of 21%, and had the other sign for 6."}, "notes": ["The anisotropy is for 0 K, and includes the dipolar energy. We haven't tested the orbital moments against measurements.", "An element's sites are numbered as they come in the structure.", "The remaining notes are on the crystal's structure and ground state.", "r²SCAN can give a metal moments that are too large, or that the real one lacks, and can choose the wrong order."], "caution": "Some of these results are doubtful; see the notes after them.", "values": {"anisotropy_constant_MJ_per_m3": -0.79, "anisotropy_energy_meV_per_magnetic_atom": -0.15, "easy_plane_at_right_angles_to": "c", "direction_is_clear_of_the_k_point_error": true, "orbital_moments_μB": {"spins along c": {"Fe": 0.057, "Ge3": -0.004}, "spins along a": {"Fe": 0.059, "Ge3": 0.002}}}, "structure": {"cell": {"a": 5.071, "c": 8.113}, "sites": [["Zr", "1a", 0, 0, 0], ["Fe", "6i", 0.5, 0, 0.2504], ["Ge", "2c", "1/3", "2/3", 0], ["Ge", "2d", "1/3", "2/3", 0.5], ["Ge", "2e", 0, 0, 0.339]], "relaxed_in": "r²SCAN", "starting_structure": "a calculated one from the Materials Project"}, "ground_state": {"method": "r²SCAN", "program": "dft", "energy_above_hull_meV_per_atom": 0, "magnetic_order": "antiferromagnetic"}, "notes_on_the_results": {"notes": ["In the calculated order, spins are parallel out to 2.54 Å, and opposed in all of the Fe–Fe pairs at 4.06 Å and in none at 4.39 Å. The real crystal's pattern can be another.", "Spin–orbit coupling is added to the collinear state by second variation. In r²SCAN the spin moments within atomic spheres are Fe ±2.54 μB.", "The spins lie in the plane at right angles to c. Along c they cost 0.148 meV per magnetic atom more, so K = −0.79 MJ/m³, to within about 0.03 from the k-points and how they are summed.", "In meV per magnetic atom, the energy along a less that along c is made of −0.022 from spin–orbit coupling in second variation with smearing, −0.009 from removing the smearing and −0.117 from the dipolar fields between the atoms (without a sample's shape). Half the change in each element's spin–orbit energy is Zr −0.015, Fe +0.070, Ge −0.076. That splits what two elements cause together equally between them, and would add up to the first part if second order were exact.", "Orbital moments are means over a site's atoms, projected on orthogonalised (Löwdin) atomic orbitals, in second variation, and positive where parallel to the atom's spin.", "The elements' parts nearly cancel, so second variation may be far off a self-consistent result.", "The dipolar part is summed over the spin density of the run without spin–orbit coupling. It leaves out each atom's field on itself, taking an atom to be all the points that lie nearest to it. With touching spheres as the atoms, it would be −0.116 meV per magnetic atom, in place of −0.117.", "In its projected form, r²SCAN sees the spin density only along the direction that is being tested, so a tilt of the spins away from that direction has no exchange field. Symmetry lets the spins cant when they lie along some of these directions. The projected form leaves out the energy of that canting, which can exceed the whole anisotropy, and reverse its sign.", "The finest k-mesh has 2,560 points. The directions' energies are summed on it by tetrahedra, which have no smearing but converge more slowly with the k-mesh. The density, the spin and orbital moments and the elements' shares have a Gaussian smearing of 0.1 eV. The PAW data and the cutoff, of 561 eV, are the defaults of the DFT code."]}, "run_times": {"this_property": ["r²SCAN single point (13 atoms, 320 k-points, spin-polarised): 46 s on 4 vCPUs (Intel Xeon).", "NumPy and SciPy, dipolar sum over the spin density: 14 s on 4 vCPUs (Intel Xeon).", "r²SCAN single point with force-theorem magnetic anisotropy, continued from the converged state (13 atoms, 320 k-points, 2,560-point k-mesh for the non-self-consistent bands, spin-polarised): 7.9 min on 4 vCPUs (Intel Xeon).", "Together these used 36 vCPU-minutes."]}}